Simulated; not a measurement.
{"formula": "CeNpS3", "space_group": "Pnma", "property": "a calculation that gave no result", "of": {"calculation": "the spins' linear response", "settings": {"transition": "Néel", "functional": "r2SCAN"}}, "method": {"name": "the spins' linear response, for the crystal as relaxed in r²SCAN", "program": "dft"}, "notes": ["The remaining notes are on the crystal's structure and ground state.", "r²SCAN leaves the 4f electron of trivalent Ce at the Fermi level, which can make an insulator a metal. A partly filled 4f shell has several states in r²SCAN, and a calculation can end in one that is up to 0.1 eV per atom above the lowest.", "A partly filled 5f shell has several states in r²SCAN, and a calculation can end in one that is up to 0.1 eV per atom above the lowest, with another gap and another ranking of the magnetic orders.", "The ground state's moments on neptunium are the spins alone, without the orbital moments that spin–orbit coupling brings. The real moments on neptunium, and their order, may be quite different, or they may vanish.", "r²SCAN puts the filled 5f levels of neptunium too high and the empty ones too low, so the real gap may be much wider than r²SCAN's.", "r²SCAN can choose the wrong magnetic order, or give one to a crystal that really has none."], "caution": "The crystal's structure or ground state is in some doubt; see the notes after the results.", "structure": {"cell": {"a": 7.534, "b": 4.078, "c": 15.5}, "sites": [["Ce", "4c", 0.1388, 0.25, 0.2051], ["Np", "4c", 0.2644, 0.25, 0.9569], ["S", "4c", 0.0111, 0.25, 0.3932], ["S", "4c", 0.1499, 0.25, 0.7815], ["S", "4c", 0.3743, 0.25, 0.5651]], "relaxed_in": "r²SCAN", "starting_structure": "a calculated one from the Alexandria database"}, "ground_state": {"method": "r²SCAN", "program": "dft", "energy_above_hull_meV_per_atom": 5, "magnetic_order": "antiferromagnetic", "kind_of_order_is_decided_in_this_method": false}, "notes_on_the_results": {"notes": ["The calculation in r²SCAN gave no ordering temperature. The order doesn't hold on the finer mesh, since some of its spins turn over, so there are no values.", "The remaining notes are on the crystal's structure and ground state.", "The magnetic order is undecided, since the lowest states are too close to rank with confidence.", "In its magnetic order, a distortion shifts atoms by up to 0.01 Å, which is averaged out in the structure that is given."]}, "run_times": {"this_calculation": ["r²SCAN single point (40 atoms, 16 k-points, spin-polarised, light settings): 2.5 min on 16 vCPUs (Intel Xeon).", "r²SCAN single point with exchange couplings (40 atoms, 32 k-points, spin-polarised): 66 min on 32 vCPUs (Intel Xeon).", "Together these used 36 vCPU-hours."]}}